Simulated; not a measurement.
{"formula": "BaInAlF6", "space_group": "P3m1", "property": "Seebeck coefficient against doping and temperature", "of": {"carriers": "electrons"}, "method": {"name": "Boltzmann equation at a constant relaxation time, on r²SCAN's bands with spin–orbit coupling", "program": "The DFT code and BoltzTraP2 26.3.1", "known_error": "In our only tests with gaps over 1 eV in r²SCAN, on three oxides and TiCoSb, whose gaps reach 2.2 eV, it fell short of all 14 measured coefficients, typically by a third."}, "notes": ["BoltzTraP2 interpolated the bands from 205 k-points that symmetry leaves distinct, and misses further points near the edges by about 1 meV.", "Each mass is that of one parabolic band with as many electrons and the same conductivity or Seebeck coefficient.", "The values without an axis are for grains of all orientations side by side.", "While one sign of carrier conducts, the coefficient depends on how the relaxation time changes with energy, and not on its length. The second set of values has scattering in proportion to the density of states, which in doped crystals missed measurements by more, nearly always falling short, and sometimes had the wrong sign.", "Doping only moves the Fermi level in the static crystal's bands, which is crude at 10²¹ per cm³. Phonon drag and polarons are left out, and whether the crystal can be so doped or so heated isn't calculated.", "The remaining notes are on the crystal's structure and ground state.", "The gap of a halide in r²SCAN is typically 25 to 35% too narrow, by our tests."], "caution": "Some of these results are doubtful; see the notes after them.", "structure": {"cell": {"a": 5.639, "c": 4.739}, "sites": [["Ba", "1a", 0, 0, 0], ["In", "1b", "1/3", "2/3", 0.4555], ["Al", "1c", "2/3", "1/3", 0.6624], ["F", "3d", 0.514, 0.486, 0.8815], ["F", "3d", 0.8236, 0.1764, 0.4579]], "relaxed_in": "r²SCAN", "starting_structure": "a calculated one from the Alexandria database"}, "values": {"net_doping_per_cm3": [1e+18, 1e+19, 1e+20, 1e+21], "seebeck_coefficient_microvolt_per_K": {"300 K": [-569, -374, -206, -84], "600 K": [-704, -506, -314, -144], "900 K": [-763, -565, -368, -181]}, "seebeck_coefficient_with_scattering_by_density_of_states_microvolt_per_K": {"300 K": [-465, -270, -103, -29], "600 K": [-590, -392, -205, -66], "900 K": [-666, -469, -275, -108]}, "seebeck_coefficient_by_axis_microvolt_per_K": {"a": {"300 K": [-591, -397, -229, -89], "600 K": [-719, -522, -327, -148], "900 K": [-769, -571, -373, -182]}, "c": {"300 K": [-548, -353, -182, -77], "600 K": [-684, -487, -296, -139], "900 K": [-754, -556, -360, -180]}}, "conductivity_over_relaxation_time_1e18_per_ohm_m_s": {"300 K": [0.025, 0.25, 2.5, 23], "600 K": [0.023, 0.23, 2.2, 20], "900 K": [0.019, 0.19, 1.8, 17]}, "conductivity_over_relaxation_time_by_axis_1e18_per_ohm_m_s": {"a": {"300 K": [0.018, 0.18, 1.9, 22], "600 K": [0.019, 0.19, 1.9, 18], "900 K": [0.017, 0.17, 1.7, 15]}, "c": {"300 K": [0.039, 0.39, 3.6, 26], "600 K": [0.029, 0.29, 2.8, 23], "900 K": [0.023, 0.23, 2.2, 19]}}, "fermi_level_above_the_conduction_band_bottom_eV": {"300 K": [-0.1, -0.03, 0.04, 0.16], "600 K": [-0.27, -0.15, -0.02, 0.13], "900 K": [-0.48, -0.3, -0.12, 0.09]}, "conductivity_mass_in_electron_masses": {"300 K": [1.1, 1.1, 1.1, 1.2], "600 K": [1.3, 1.3, 1.3, 1.4], "900 K": [1.5, 1.5, 1.5, 1.7]}, "seebeck_mass_in_electron_masses": {"300 K": [1.8, 1.8, 2.2, 3.0], "600 K": [2.6, 2.6, 2.6, 2.9], "900 K": [2.7, 2.7, 2.7, 2.7]}, "highest_power_factor_over_relaxation_time_1e10_W_per_m_K2_s": {"300 K": 17, "600 K": 41, "900 K": 55}, "doping_at_that_power_factor_per_cm3": {"300 K": 6e+20, "600 K": 9e+20, "900 K": 1e+21}, "seebeck_coefficient_at_that_power_factor_microvolt_per_K": {"300 K": -108, "600 K": -150, "900 K": -181}, "gap_of_these_bands_eV": 4.45}, "ground_state": {"method": "r²SCAN", "program": "dft", "energy_above_hull_meV_per_atom": 50, "magnetic_order": "none"}, "notes_on_the_results": {"notes": ["The bands have a gap of 4.45 eV, against a gap of 4.47 eV without spin–orbit coupling.", "Within 0.3 eV of their bottom, the conduction bands have minima at A (one valley), at M (3 valleys, 0.07 eV higher) and at H (2 valleys, in one spin–orbit branch, 0.28 eV higher). Valleys with a barrier of under 15 meV between them count as one. Where the coupling parts the spins, a valley that is named for a point may lie beside it.", "The highest power factor is sought among the dopings of 10¹⁷ to 10²¹ per cm³ that give the coefficient the carriers' own sign, and leave the Fermi level within 0.5 eV of the gap. At 900 K it is still rising at one of those limits."]}, "run_times": {"this_property": ["r²SCAN+SOC single point with band energies, 2 runs (9 atoms, 80 k-points): 9 s (bands at 51 k-points) and 34 s (bands at 194 k-points) on 16 vCPUs.", "BoltzTraP2, band interpolation and Boltzmann transport (9 atoms, 8 bands, 205 irreducible k-points): 6 s on 4 vCPUs (AMD EPYC).", "BoltzTraP2, band interpolation and search for valleys (9 atoms, 8 bands, 205 irreducible k-points): 3 s on 4 vCPUs (AMD EPYC).", "Together these used 12 vCPU-minutes."]}}